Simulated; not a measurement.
{"formula": "BaTi4O9", "space_group": "Pmmn", "property": "Seebeck coefficient against doping and temperature", "of": {"carriers": "electrons"}, "method": {"name": "Boltzmann equation at a constant relaxation time, on HSE06's bands with spin–orbit coupling, as our own script fitted them to its levels and r²SCAN's", "program": "The DFT code and BoltzTraP2 26.3.1", "known_error": "In our only tests with gaps over 1 eV in r²SCAN, on three oxides and TiCoSb, whose gaps reach 2.2 eV, it fell short of all 14 measured coefficients, typically by a third. Our checks add no k-points between the lines that a note describes, so a value can occasionally be off by several times what they show, above all where many bands cross near an edge, as in a supercell."}, "notes": ["Each mass is that of one parabolic band with as many electrons and the same conductivity or Seebeck coefficient.", "The values without an axis are for grains of all orientations side by side.", "While one sign of carrier conducts, the coefficient depends on how the relaxation time changes with energy, and not on its length. The second set of values has scattering in proportion to the density of states, which in doped crystals missed measurements by more, nearly always falling short, and sometimes had the wrong sign.", "Doping only moves the Fermi level in the static crystal's bands, which is crude at 10²¹ per cm³. Phonon drag and polarons are left out, and whether the crystal can be so doped or so heated isn't calculated.", "The remaining notes are on the crystal's structure and ground state.", "In a wide-gap oxide of Ti, V, Nb, Ta, Mo or W, the gap in r²SCAN is typically 0 to 15% below the measured edge of absorption, by our tests."], "caution": "Some of these results are doubtful; see the notes after them.", "structure": {"origin_choice": 2, "cell": {"a": 3.786, "b": 14.571, "c": 6.323}, "sites": [["Ba", "2a", 0.25, 0.25, 0.2118], ["Ti", "4e", 0.25, 0.538, 0.695], ["Ti", "4e", 0.25, 0.6284, 0.248], ["O", "2b", 0.25, 0.75, 0.1604], ["O", "4e", 0.25, 0.0104, 0.3485], ["O", "4e", 0.25, 0.0994, 0.7593], ["O", "4e", 0.25, 0.5956, 0.938], ["O", "4e", 0.25, 0.6511, 0.5431]], "relaxed_in": "r²SCAN", "starting_structure": "a calculated one from the Materials Project"}, "values": {"net_doping_per_cm3": [1e+18, 1e+19, 1e+20, 1e+21], "seebeck_coefficient_microvolt_per_K": {"300 K": [-609, -411, -221, -75], "600 K": [-709, -510, -315, -140], "900 K": [-775, -576, -380, -195]}, "seebeck_coefficient_with_scattering_by_density_of_states_microvolt_per_K": {"300 K": [-552, -354, -163, -20], "600 K": [-640, -442, -246, -68], "900 K": [-700, -502, -304, -117]}, "seebeck_coefficient_by_axis_microvolt_per_K": {"a": {"300 K": [-615, -418, -228, -85], "600 K": [-716, -518, -322, -143], "900 K": [-775, -577, -380, -192]}, "b": {"300 K": [null, null, null, null], "600 K": [null, null, null, null], "900 K": [null, null, null, null]}, "c": {"300 K": [-589, -391, -197, -16], "600 K": [-665, -467, -270, -90], "900 K": [-739, -541, -344, -168]}}, "conductivity_over_relaxation_time_1e18_per_ohm_m_s": {"300 K": [0.012, 0.12, 1.2, 8.9], "600 K": [0.0089, 0.089, 0.86, 6.9], "900 K": [0.0062, 0.062, 0.61, 5.2]}, "conductivity_over_relaxation_time_by_axis_1e18_per_ohm_m_s": {"a": {"300 K": [0.025, 0.25, 2.5, 20], "600 K": [0.019, 0.19, 1.9, 16], "900 K": [0.014, 0.14, 1.3, 12]}, "b": {"300 K": [null, null, null, null], "600 K": [null, null, null, null], "900 K": [null, null, null, null]}, "c": {"300 K": [0.0057, 0.056, 0.53, 2.6], "600 K": [0.0031, 0.031, 0.29, 1.8], "900 K": [0.0018, 0.018, 0.17, 1.3]}}, "fermi_level_above_the_conduction_band_bottom_eV": {"300 K": [-0.12, -0.06, 0.01, 0.11], "600 K": [-0.31, -0.19, -0.07, 0.08], "900 K": [-0.53, -0.35, -0.17, 0.03]}, "conductivity_mass_in_electron_masses": {"300 K": [2.3, 2.3, 2.3, 3.2], "600 K": [3.2, 3.2, 3.3, 4.1], "900 K": [4.5, 4.5, 4.6, 5.4]}, "seebeck_mass_in_electron_masses": {"300 K": [2.4, 2.5, 2.5, 2.6], "600 K": [2.6, 2.6, 2.7, 2.8], "900 K": [2.9, 2.9, 3.0, 3.1]}, "highest_power_factor_over_relaxation_time_1e10_W_per_m_K2_s": {"300 K": 6.7, "600 K": 14, "900 K": 20}, "doping_at_that_power_factor_per_cm3": {"300 K": 3e+20, "600 K": 7e+20, "900 K": 1e+21}, "seebeck_coefficient_at_that_power_factor_microvolt_per_K": {"300 K": -148, "600 K": -166, "900 K": -195}, "gap_of_these_bands_eV": 4.43}, "ground_state": {"method": "r²SCAN", "program": "dft", "energy_above_hull_meV_per_atom": 9, "magnetic_order": "none"}, "notes_on_the_results": {"notes": ["The bands are r²SCAN's, corrected by a fit to HSE06's own levels at 38 k-points. Near the edges the fit misses a point that is left out of it by about 2 meV, on average.", "The bands have a gap of 4.43 eV, against a gap of 3.23 eV in r²SCAN with spin–orbit coupling.", "The sums count the calculated bands' states within 1.2 eV of the band edges, with BoltzTraP2's limit on the Fermi function's argument (fd._FD_XMAX) set to 60. For the second set, our script finds the mean squared velocity at each energy in bins of 0.005 meV, on up to eight randomly shifted k-meshes.", "BoltzTraP2 interpolated the bands from 414 k-points that symmetry leaves distinct, and misses further points near the edges by about 1 meV. The crystal's lattice planes lie up to 14.6 Å apart, so each k-point near a band edge was put on a line of 16 across the zone, at right angles to those planes. As a check, the sums were repeated with lines of half as many, and with a Fourier series that is smoother from one line to the next, each time with other random shifts. That changes the given tables of Seebeck coefficients and conductivities by 4% or less, with a coefficient's size taken as at least 86 μV/K and at most 500. Any that it changes by over 5%, or doesn't give, is null, as is an axis's coefficient wherever its conductivity is. So is any mass or power factor that rests on one, or itself changes by over 10%, or whose best doping isn't settled.", "The highest power factor is sought among the dopings of 10¹⁷ to 10²¹ per cm³ that give the coefficient the carriers' own sign, and leave the Fermi level within 0.5 eV of the gap. At 900 K it is still rising at one of those limits."]}, "run_times": {"this_property": ["r²SCAN+SOC single point with band energies, 10 runs (28 atoms, 24 k-points): from 24 s (bands at 8 k-points) to 4.6 min (bands at 55 k-points) on 16 vCPUs, summing to 20 min.", "Gaussian-process model of a hybrid's correction to the bands, 3 runs: 1 to 2 s each on 4 vCPUs (AMD EPYC), summing to 5 s.", "HSE06+SOC single point with band energies, 5 runs (28 atoms, 18 k-points, bands at 6 k-points, light settings): 1.7 to 2.2 min each on 32 vCPUs (AMD EPYC), summing to 10 min.", "BoltzTraP2, band interpolation and Boltzmann transport, 3 runs (28 atoms, 31 bands): from 25 s (230 irreducible k-points) to 35 s (414 irreducible k-points) on 4 vCPUs (AMD EPYC), summing to 93 s.", "Together these used 11 vCPU-hours."]}}